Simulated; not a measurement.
{"formula": "Ti4CrAl3", "space_group": "P4/mmm", "property": "magnetic ground state among collinear orders", "method": {"name": "r²SCAN", "program": "dft", "known_error": "On metals of V to Ni other than oxides and halides in our tests, it told rightly whether a magnet has a net moment or is an antiferromagnet in 82 of 96, made strong magnets' net moments 14% too large on average, and gave moments to 13 of 22 that have no magnetic order. Its competing phases and elements may have used any of our builds. Put on one zero, their energies agreed within 0.13 meV per atom in nine of ten, but about one magnetic run in fifty ended in another state."}, "notes": ["The moments are spins alone, and a site's is that within a sphere whose radius is about 0.4 of its atom's shortest bond.", "A label such as Ti1 counts that element's sites, in the structure's order.", "The polarisation is averaged over about 0.1 eV.", "Moments that are too large can reverse the polarisation's sign, as they do in iron.", "r²SCAN puts the magnetic metals Cr, Fe and Co too low in energy beside many of their compounds, so one that has been made can seem unstable, most of all where that element is among its competing phases.", "In our tests r²SCAN made most magnetic metals' net moments too large, a few by over half. A weak moment can be several times too large, and even a large one may not be real."], "caution": "Some of these results are doubtful; see the notes after them.", "structure": {"cell": {"a": 3.074, "c": 13.191}, "sites": [["Ti", "2g", 0, 0, 0.1047], ["Ti", "2g", 0, 0, 0.3677], ["Cr", "1c", 0.5, 0.5, 0], ["Al", "1d", 0.5, 0.5, 0.5], ["Al", "2h", 0.5, 0.5, 0.2359]], "relaxed_in": "r²SCAN", "starting_structure": "a calculated one from the Alexandria database"}, "values": {"magnetic_order": "ferrimagnetic", "kind_of_order_is_decided_in_this_method": true, "net_moment_μB_per_formula_unit": 0.35, "magnetisation_T": 0.033, "site_moments_μB": {"Ti1": 0.36, "Ti2": 0.11, "Cr": -0.88}, "spin_polarisation_at_fermi_level_percent": 42, "list_of_orders": [{"order": "the ground state's order (spins opposed in all of the Cr–Ti1 pairs at 2.58 Å and none of the Ti1–Ti1 pairs at 10.43 Å)", "energy_meV_per_magnetic_atom": 0}, {"order": "spins opposed in all of the Cr–Ti1 pairs at 2.58 Å and all of the Ti1–Ti1 pairs at 10.43 Å", "energy_meV_per_magnetic_atom": 4.4}, {"order": "no moments", "energy_meV_per_magnetic_atom": 51}]}, "ground_state": {"method": "r²SCAN", "program": "dft", "energy_above_hull_meV_per_atom": 71}, "notes_on_the_results": {"notes": ["By their coarse meshes of k-points, the list's energies can be several meV off.", "The largest moments, on Cr, are outweighed by an opposed spin that is spread over the other atoms and between them.", "This is the lowest state found from 19 collinear starts. The list's distances and energies, per Cr, are from rougher runs with fewer k-points, on the structure relaxed from parallel spins. Some spins of a parallel start turned over by themselves, so there is no relaxed parallel state to compare with."]}}